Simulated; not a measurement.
{"formula": "Sr8V6O19", "space_group": "C2", "property": "magnetic ground state among collinear orders", "method": {"name": "r²SCAN+U (U = 1 eV on V)", "program": "dft", "known_error": "On oxides and halides with a U in our tests, it told rightly whether a magnet has a net moment or is an antiferromagnet in 158 of 184, missed measured ordered moments by 0.3 μB on average, and gave an order to 10 of 11 that really have none. Its competing phases and elements may have used one too. Put on one zero, their energies agreed within 0.13 meV per atom in nine of ten, but about one magnetic run in fifty ended in another state."}, "notes": ["The moments are spins alone, and a site's is that within a sphere whose radius is about 0.4 of its atom's shortest bond.", "A label such as V3 counts that element's sites, in the structure's order.", "In our tests on oxides, the gap in r²SCAN with a U missed measured ones by 0.5 eV on average, and was about as often too wide as too narrow.", "With a U, an order of the d orbitals can distort a crystal far more than it really does."], "caution": "Some of these results are doubtful; see the notes after them.", "structure": {"cell": {"a": 5.508, "b": 27.865, "c": 5.508, "beta": 90.47}, "sites": [["Sr", "2a", 0, 0, 0], ["Sr", "2a", 0, 0.1324, 0], ["Sr", "2a", 0, 0.7281, 0], ["Sr", "2a", 0, 0.8626, 0], ["Sr", "2b", 0, 0.229, 0.5], ["Sr", "2b", 0, 0.3627, 0.5], ["Sr", "2b", 0, 0.4995, 0.5], ["Sr", "2b", 0, 0.6303, 0.5], ["V", "2a", 0, 0.2924, 0], ["V", "2a", 0, 0.4273, 0], ["V", "2a", 0, 0.57, 0], ["V", "2b", 0, 0.0729, 0.5], ["V", "2b", 0, 0.7849, 0.5], ["V", "2b", 0, 0.9385, 0.5], ["O", "2a", 0, 0.2222, 0], ["O", "2a", 0, 0.3623, 0], ["O", "2a", 0, 0.4928, 0], ["O", "2a", 0, 0.64, 0], ["O", "2b", 0, 0.1413, 0.5], ["O", "2b", 0, 0.7193, 0.5], ["O", "2b", 0, 0.9994, 0.5], ["O", "4c", 0.2314, 0.7977, 0.7304], ["O", "4c", 0.2394, 0.5674, 0.2387], ["O", "4c", 0.2404, 0.9246, 0.7403], ["O", "4c", 0.2405, 0.9245, 0.2597], ["O", "4c", 0.247, 0.7938, 0.2519], ["O", "4c", 0.2483, 0.0669, 0.2524]], "relaxed_in": "r²SCAN+U (U = 1 eV on V)", "starting_structure": "a calculated one from the Materials Project"}, "values": {"magnetic_order": "ferrimagnetic", "kind_of_order_is_decided_in_this_method": true, "net_moment_μB_per_formula_unit": 0.0, "site_moments_μB": {"V3": 0.89, "V2": -0.81, "V1": -1.39, "V4": 1.32, "V6": 0.74, "V5": -0.79, "O3": 0.04, "O2": 0.07, "O7": -0.06, "O9": -0.03}, "list_of_orders": [{"order": "the ground state's order (spins opposed in none of the V4–V6 pairs at 3.74 Å, none of the V1–V5 pairs at 3.89 Å, all of the V2–V6 pairs at 3.89 Å, all at 3.92 Å, all of the V2–V3 pairs at 3.96 Å and all of the V4–V5 pairs at 6.51 Å)", "energy_meV_per_magnetic_atom": -12.9}, {"order": "spins opposed in none of the V4–V6 pairs at 3.74 Å, none of the V1–V5 pairs at 3.89 Å, all of the V2–V6 pairs at 3.89 Å, all at 3.92 Å, all of the V2–V3 pairs at 3.96 Å and none of the V4–V5 pairs at 6.51 Å", "energy_meV_per_magnetic_atom": -12.6}, {"order": "spins opposed in all of the V4–V6 pairs at 3.74 Å, none of the V1–V5 pairs at 3.89 Å, all of the V2–V6 pairs at 3.89 Å, all at 3.92 Å, none of the V2–V3 pairs at 3.96 Å and all of the V4–V5 pairs at 6.51 Å", "energy_meV_per_magnetic_atom": -10.9}, {"order": "parallel spins", "energy_meV_per_magnetic_atom": 0}, {"order": "spins opposed in all of the V4–V6 pairs at 3.74 Å, all of the V1–V5 pairs at 3.89 Å, all of the V2–V6 pairs at 3.89 Å, all at 3.92 Å, all of the V2–V3 pairs at 3.96 Å and none of the V4–V5 pairs at 6.51 Å", "energy_meV_per_magnetic_atom": 29}]}, "ground_state": {"method": "r²SCAN+U", "program": "dft", "energy_above_hull_meV_per_atom": 6}, "notes_on_the_results": {"notes": ["By their coarse meshes of k-points, the list's energies can be several meV off.", "The crystal's relaxation began in space group Amm2 with 33 atoms in the primitive cell, and didn't keep that symmetry.", "Spins are parallel out to 3.76 Å, and opposed in all of the V2–V6 pairs at 3.89 Å and in none of the V3–V4 pairs at 3.91 Å. The pairs that O bridges at over 140° are V–O–V at 3.75 Å (180°), all parallel; V–O–V at 3.89 Å (165 to 173°) and 3.92 Å (166 to 173°), 1/3 opposed; and V–O–V at 3.98 Å (180°), all opposed.", "This is the lowest state found from 49 collinear starts. The list's distances and energies, per V, are from rougher runs with fewer k-points, on the structure relaxed from parallel spins. With the two compared states relaxed and with the full k-points, this state lies 13.3 meV per V below parallel spins. The list leaves out further states, from −10.6 up.", "The electrons with a U may settle in several states, and this is the lowest that a search found in this cell. The orbitals with a U have less symmetry than the starting structure, and the atoms were free to follow. A run that starts from free atoms' orbitals, with high parallel spins, ends instead in another insulating state. Before DFT's relaxation, which may have begun from a structure that a learned potential had relaxed, that lies 3 meV per atom above the lowest state that a search of the orbitals finds."]}}